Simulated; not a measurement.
{"formula": "Ba2Au2Zn15", "space_group": "R-3m", "property": "relaxed structure and formation energy", "method": {"name": "r²SCAN", "program": "dft", "known_error": "On alloys and other crystals with few anions or none in our tests, it missed measured formation enthalpies by 0.05 eV per atom and volumes by 1.5% on average. Its competing phases and elements may have used any of our builds. Put on one zero, their energies agreed within 0.13 meV per atom in nine of ten, but about one magnetic run in fifty ended in another state."}, "notes": ["A learned potential took the relaxation's first steps, and DFT finished it. No distortion of lower symmetry was looked for, except any that an order of spins or orbitals brings, so the crystal may be unstable against one.", "The values with spin–orbit coupling rest on a further run, with no atom moved. All the others leave it out.", "The hull is built from a list of measured and predicted phases of these elements, in the same method. Most of those were relaxed by a learned potential and then loosely by DFT, which in a few left the potential's cell as it was.", "In our tests the cohesive energies of 22 transition metals missed by 0.4 eV per atom on average, and a compound carries its elements' errors in proportion.", "The states at the Fermi level are averaged over about 0.1 eV.", "A label such as Zn1 counts that element's sites, in the structure's order.", "The formation energy is relative to bcc Ba, fcc Au and hcp Zn.", "Our list of phases has no other structure of this formula, so none was compared."], "structure": {"cell": {"a": 9.297, "c": 13.538}, "sites": [["Ba", "6c", 0, 0, 0.3446], ["Au", "6c", 0, 0, 0.1089], ["Zn", "9d", 0.5, 0, 0.5], ["Zn", "18f", 0.2814, 0, 0], ["Zn", "18h", 0.1651, 0.8349, 0.1742]], "relaxed_in": "r²SCAN", "before_relaxation": {"source": "a calculated one from the Alexandria database", "space_group": "R-3m", "cell": {"a": 9.384, "c": 13.872}, "sites": [["Ba", "6c", 0, 0, 0.3433], ["Au", "6c", 0, 0, 0.107], ["Zn", "9d", 0.5, 0, 0.5], ["Zn", "18f", 0.2815, 0, 0], ["Zn", "18h", 0.1657, 0.8343, 0.1758]]}}, "values": {"formation_energy_eV_per_atom": -0.206, "energy_above_hull_meV_per_atom": 101, "cohesive_energy_eV_per_atom": 1.94, "band_gap_eV": 0.0, "states_at_fermi_level_per_eV_per_atom": 0.4, "unenhanced_sommerfeld_coefficient_mJ_per_K2_per_mol_of_atoms": 0.94, "density_g_per_cm3": 8.11, "volume_Å3_per_atom": 17.78, "magnetic_order": "none", "formation_energy_with_spin_orbit_eV_per_atom": -0.208, "band_gap_with_spin_orbit_eV": 0.0, "states_at_fermi_level_with_spin_orbit_per_eV_per_atom": 0.4, "dimensions_of_bonding": 3, "is_polar": false, "nearest_neighbours_Å": {"Zn–Zn": 2.62, "Au–Zn": 2.8, "Ba–Au": 3.19}, "neighbours": {"Ba": "1 Au at 3.19 Å and 18 Zn at 3.37 to 3.61 Å", "Au": "12 Zn (6 at 2.80 and 6 at 3.00 Å), 1 Au at 2.95 Å and 1 Ba at 3.19 Å", "Zn1": "8 Zn (4 at 2.64 and 4 at 2.67 Å), 2 Au at 2.80 Å and 2 Ba at 3.61 Å [icosahedron]", "Zn2": "8 Zn at 2.62 to 2.96 Å, 2 Au at 3.00 Å and 2 Ba at 3.37 Å [distorted icosahedron]", "Zn3": "8 Zn at 2.67 to 2.96 Å, 1 Au at 2.80 Å and 3 Ba (1 at 3.37, 1 at 3.49 and 1 at 3.52 Å) [distorted icosahedron]"}, "lowest_mixture_of_other_formulas": [{"formula": "BaZn13", "space_group": "Fm-3c", "share_of_atoms": 0.7, "formation_energy_eV_per_atom": -0.216, "structure_is_from": "the Materials Project"}, {"formula": "BaAu2Zn3", "space_group": "Cmcm", "share_of_atoms": 0.268, "formation_energy_eV_per_atom": -0.493, "structure_is_from": "our own calculations"}, {"formula": "Ba2Au3Zn", "space_group": "Fmmm", "share_of_atoms": 0.032, "formation_energy_eV_per_atom": -0.712, "structure_is_from": "OQMD"}], "energy_above_that_mixture_meV_per_atom": 101}, "notes_on_the_results": {"notes": ["No lower state came from starting with parallel spins."]}, "run_times": {"relaxation_and_ground_state": ["The learned potential PET-MAD, first guess at the structure, which DFT may not use (19 atoms): 15 s on 4 vCPUs (AMD EPYC).", "r²SCAN single point, 2 runs (19 atoms): 20 s (108 k-points, light settings) and 33 s (32 k-points, spin-polarised) on 4 vCPUs (Intel Xeon).", "r²SCAN single point, 3 runs (19 atoms): from 13 s (108 k-points, spin-polarised, light settings) to 23 s (7×7×7 k-mesh) on 16 vCPUs (Intel Xeon), summing to 49 s.", "r²SCAN relaxation (19 atoms, 112 k-points, 4 steps): 20 s on 16 vCPUs (Intel Xeon).", "r²SCAN single point with band energies (19 atoms, 175 k-points, bands at 92 k-points): 35 s on 16 vCPUs (Intel Xeon).", "r²SCAN single point with density of states (19 atoms, 4×4×4 k-mesh, 8×8×8 k-mesh for the density of states): 18 s on 16 vCPUs (Intel Xeon).", "r²SCAN+SOC single point with density of states (19 atoms, 4×4×4 k-mesh, 8×8×8 k-mesh for the density of states): 82 s on 16 vCPUs (Intel Xeon).", "Together these used 59 vCPU-minutes."]}}